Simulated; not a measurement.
{"formula": "Bi7O5F11", "space_group": "C2", "property": "relaxed structure and ground state", "method": {"name": "optB86b-vdW", "program": "VASP 6.6.1", "in_general": "The crystal is relaxed with density functional theory in VASP, a plane-wave PAW code, using optB86b-vdW, a nonlocal van der Waals functional, with spin. DFT starts from a learned potential's guess (PET-MAD or PET-OMat) where that lies near the starting structure, and from the starting structure too where the guess goes far. A few collinear magnetic orders are tried wherever a moment survives, and the relaxation keeps the starting symmetry unless such an order lowers it. All this is at 0 K, for perfectly ordered crystals, without zero-point energy, spin–orbit coupling or a Hubbard U. VASP gives the energies, forces and stresses, and our own optimiser moves the atoms and the cell, with the stress corrected for the finite cutoff.", "caveats": ["Spin–orbit coupling, which is left out, may narrow this gap. In our tests on 266 insulators with bismuth, pooled over methods from PBE and r²SCAN to hybrids and G₀W₀, it took 0.45 eV off the gap in the median, and up to 1.7."]}, "structure": {"cell": {"a": 13.519, "b": 5.546, "c": 9.219, "beta": 95.81}, "sites": [["Bi", "2a", 0, 0, 0], ["Bi", "4c", 0.07, 0.603, 0.7118], ["Bi", "4c", 0.1262, 0.0216, 0.4212], ["Bi", "4c", 0.1933, 0.5905, 0.1395], ["O", "2b", 0, 0.8063, 0.5], ["O", "4c", 0.0589, 0.819, 0.225], ["O", "4c", 0.1079, 0.7266, 0.9483], ["F", "2b", 0, 0.3018, 0.5], ["F", "4c", 0.0585, 0.3258, 0.218], ["F", "4c", 0.1426, 0.9732, 0.6916], ["F", "4c", 0.1759, 0.2388, 0.9813], ["F", "4c", 0.1903, 0.6499, 0.4644], ["F", "4c", 0.2463, 0.9674, 0.2428]], "relaxed_in": "optB86b-vdW", "starting_structure": "a measured one from the Crystallography Open Database", "before_relaxation": {"space_group": "C2", "cell": {"a": 13.524, "b": 5.529, "c": 9.189, "beta": 96.17}, "sites": [["Bi", "2a", 0, 0, 0], ["Bi", "4c", 0.0689, 0.6034, 0.7129], ["Bi", "4c", 0.1258, 0.0182, 0.4208], ["Bi", "4c", 0.1939, 0.5904, 0.1396], ["O", "2b", 0, 0.7394, 0.5], ["O", "4c", 0.076, 0.8084, 0.23], ["O", "4c", 0.101, 0.7234, 0.958], ["F", "2b", 0, 0.3204, 0.5], ["F", "4c", 0.053, 0.3134, 0.215], ["F", "4c", 0.141, 0.9934, 0.703], ["F", "4c", 0.181, 0.2354, 0.983], ["F", "4c", 0.195, 0.6744, 0.446], ["F", "4c", 0.245, 0.9864, 0.233]]}}, "values": {"volume_Å3_per_atom": 14.95, "density_g_per_cm3": 8.46, "formation_energy_eV_per_atom": -2.172, "band_gap_eV": 3.94, "least_direct_gap_eV": 3.97, "magnetic_order": "none"}, "measured": ["Measured at 293 K: a = 13.524 Å, b = 5.529 Å, c = 9.189 Å and β = 96.17° (European Journal of Solid State and Inorganic Chemistry 31, 943, 1994; COD 6000685). The relaxed volume is 0.7% larger. In the measured cell, the relaxed fractional coordinates put the farthest atom 0.37 Å from its measured place. One F atom's nearest neighbours in the measured crystal include O at 2.32 Å, and in the relaxed one those two lie 2.80 Å apart."], "notes_on_the_results": {"notes": ["Relaxed Bi₇O₅F₁₁: space group C2, 23 atoms in the primitive cell, 14.95 Å³ per atom, 8.46 g/cm³", "Neighbours: Bi1 has 4 O (2 at 2.19 and 2 at 2.37 Å) and 4 F (2 at 2.74 and 2 at 2.76 Å). Bi2 has 3 O (1 at 2.24, 1 at 2.29 and 1 at 2.37 Å) and 5 F at 2.29 to 2.94 Å [1 more F at 3.40 Å]. Bi3 has 2 O at 2.24 and 2.26 Å and 6 F at 2.26 to 2.69 Å. Bi4 has 2 O at 2.14 and 2.41 Å and 5 F at 2.33 to 2.66 Å [1 more F at 3.02 Å]. O1 and O2 have 4 Bi at 2.24 to 2.41 Å. O3 has 3 Bi (1 at 2.14, 1 at 2.19 and 1 at 2.29 Å). F1 and F2 have 4 Bi at 2.45 to 2.76 Å. F3 and F6 have 3 Bi at 2.29 to 2.66 Å. F4 has 3 Bi (1 at 2.33, 1 at 2.43 and 1 at 2.74 Å, the nearest two 122° apart). F5 has 4 Bi (1 at 2.26 and 3 at 2.69 to 3.02 Å). The shortest Bi–Bi distance is 3.60 Å.", "DFT ends in this structure both from the starting structure and from a learned potential's guess.", "Formation energy: −2.172 eV per atom, from rhombohedral Bi (space group R-3m), O₂ molecules and F₂ molecules.", "Magnetism: no moments survive from a start with parallel spins.", "Band gap (optB86b-vdW): 3.94 eV, indirect, from the zone-boundary point k = (0.5, 0.5, −0.5) to the zone-boundary point k = (1, 0, 0). The least direct gap is 3.97 eV, at the zone-boundary point k = (0, 0, 0.5). Spin–orbit coupling, which is left out, may narrow this gap. In our tests on 266 insulators with bismuth, pooled over methods from PBE and r²SCAN to hybrids and G₀W₀, it took 0.45 eV off the gap in the median, and up to 1.7. Here k is in the reciprocal axes of the conventional cell."]}, "run_times": {"this_calculation": ["The learned potential PET-MAD, first guess at the structure, which DFT may not use (23 atoms): 12 s on 4 vCPUs (AMD EPYC).", "VASP, optB86b-vdW single point, 3 runs (23 atoms): from 93 s (16 k-points, spin-polarised, light settings) to 4.2 min (72 k-points) on 32 vCPUs (AMD EPYC), summing to 7.9 min.", "The learned potential PET-OMat, finite-difference Hessian to precondition DFT's relaxation, 2 runs (23 atoms): 13 to 14 s each on 4 vCPUs (AMD EPYC).", "VASP, optB86b-vdW relaxation, 2 runs (23 atoms): 5.0 min (16 k-points, 4 steps) and 6.1 min (12 k-points, 9 steps) on 32 vCPUs (AMD EPYC).", "VASP, optB86b-vdW single point with band energies (23 atoms, 30 k-points, bands at 129 k-points): 7.2 min on 32 vCPUs (AMD EPYC).", "Together these used 14 vCPU-hours."]}}